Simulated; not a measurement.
{"formula": "ScCu2Sn2", "space_group": "I4/mmm", "property": "relaxed structure and formation energy", "method": {"name": "r²SCAN", "program": "dft", "known_error": "On alloys and other crystals with few anions or none in our tests, it missed measured formation enthalpies by 0.05 eV per atom and volumes by 1.5% on average. Its competing phases and elements may have used any of our builds. Put on one zero, their energies agreed within 0.13 meV per atom in nine of ten, but about one magnetic run in fifty ended in another state."}, "notes": ["A learned potential took the relaxation's first steps, and DFT finished it. No distortion of lower symmetry was looked for, except any that an order of spins or orbitals brings, so the crystal may be unstable against one.", "The values with spin–orbit coupling rest on a further run, with no atom moved. All the others leave it out.", "The hull is built from a list of measured and predicted phases of these elements, in the same method. Most of those were relaxed by a learned potential and then loosely by DFT, which in a few left the potential's cell as it was.", "In our tests the cohesive energies of 22 transition metals missed by 0.4 eV per atom on average, and a compound carries its elements' errors in proportion.", "The states at the Fermi level are averaged over about 0.1 eV.", "The formation energy is relative to hcp Sc (ferromagnetic in r²SCAN, unlike the real metal; the moments lower that metal by about 40 meV per Sc atom), fcc Cu and grey Sn.", "Our list of phases has no other structure of this formula, so none was compared.", "r²SCAN puts grey tin, the reference for Sn, about 0.1 eV per atom too far below white tin, the metal (against the real difference in Mehl et al., arXiv:2010.07168). So a metal's formation energy can be about 0.1 eV too high for each Sn atom, as our fit to measured intermetallics also finds, with a wide scatter. That changes its energy above the hull only where elemental Sn is a competing phase."], "values": {"formation_energy_eV_per_atom": -0.164, "energy_above_hull_meV_per_atom": 201, "cohesive_energy_eV_per_atom": 3.83, "band_gap_eV": 0.0, "states_at_fermi_level_per_eV_per_atom": 0.27, "unenhanced_sommerfeld_coefficient_mJ_per_K2_per_mol_of_atoms": 0.63, "density_g_per_cm3": 7.02, "volume_Å3_per_atom": 19.36, "magnetic_order": "none", "formation_energy_with_spin_orbit_eV_per_atom": -0.164, "band_gap_with_spin_orbit_eV": 0.0, "states_at_fermi_level_with_spin_orbit_per_eV_per_atom": 0.27, "dimensions_of_bonding": 3, "is_polar": false, "nearest_neighbours_Å": {"Cu–Sn": 2.56, "Sc–Sn": 3.19}, "neighbours": {"Sc": "8 Sn at 3.19 Å and 8 Cu at 3.55 Å", "Cu": "4 Sn at 2.56 Å, 4 Cu at 2.89 Å and 4 Sc at 3.55 Å [distorted cuboctahedron]", "Sn": "4 Cu at 2.56 Å, 1 Sn at 2.72 Å and 4 Sc at 3.19 Å"}, "lowest_mixture_of_other_formulas": [{"formula": "ScCuSn", "space_group": "F-43m", "share_of_atoms": 0.6, "formation_energy_eV_per_atom": -0.607, "structure_is_by_analogy": true}, {"formula": "Cu", "share_of_atoms": 0.2}, {"formula": "Sn", "share_of_atoms": 0.2}], "energy_above_that_mixture_meV_per_atom": 201}, "structure": {"cell": {"a": 4.086, "c": 11.596}, "sites": [["Sc", "2a", 0, 0, 0], ["Cu", "4d", 0, 0.5, 0.25], ["Sn", "4e", 0, 0, 0.3825]], "relaxed_in": "r²SCAN", "before_relaxation": {"source": "a guess, made by putting other elements into a known structure and scaling its cell", "space_group": "I4/mmm", "cell": {"a": 4.186, "c": 11.03}, "sites": [["Sc", "2a", 0, 0, 0], ["Cu", "4d", 0, 0.5, 0.25], ["Sn", "4e", 0, 0, 0.3865]]}}, "notes_on_the_results": {"notes": ["No lower state came from starting with parallel or opposed spins."]}, "run_times": {"relaxation_and_ground_state": ["The learned potential PET-MAD, first guess at the structure, which DFT may not use (5 atoms): 14 s on 4 vCPUs (AMD EPYC).", "r²SCAN single point, 10 runs: from 6 s (5 atoms, 400 k-points, light settings) to 19 s (10 atoms, 200 k-points, spin-polarised, light settings) on 4 vCPUs (AMD EPYC), summing to 1.7 min.", "r²SCAN single point (10 atoms, 288 k-points, spin-polarised, light settings): 13 s on 16 vCPUs (AMD EPYC).", "r²SCAN relaxation (5 atoms, 400 k-points, 6 steps): 13 s on 4 vCPUs (AMD EPYC).", "r²SCAN single point with band energies (5 atoms, 512 k-points, bands at 187 k-points): 16 s on 4 vCPUs (AMD EPYC).", "r²SCAN single point with density of states (5 atoms, 243 k-points, 1,944-point k-mesh for the density of states): 13 s on 4 vCPUs (AMD EPYC).", "r²SCAN+SOC single point with density of states (5 atoms, 243 k-points, 1,944-point k-mesh for the density of states): 14 s on 16 vCPUs (AMD EPYC).", "Together these used 18 vCPU-minutes."]}}